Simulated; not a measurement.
{"formula": "Hg3CdH4", "space_group": "Immm", "property": "Bader charges", "method": {"name": "r²SCAN+rVV10, with Bader's analysis of the density", "program": "our DFT code", "known_error": "In our tests on over 100 crystals, our DFT code's and VASP's mean charges of an element differed by 0.01 e in the median, and by about 0.3 e at most, in perchlorates, where our DFT code's match a calculation with all the electrons."}, "notes": ["Sites are numbered by element in the order of the structure's list, and are given only where an element's atoms differ by 0.05 e or more.", "A Bader charge is not an oxidation state: in a salt it's usually smaller, and in an alloy it also counts how the atoms share the space.", "Our own script averages the atoms' charges, and gives any maximum of the density on a bond between two like atoms of a non-metal or metalloid to those atoms.", "Electrons between the atoms, as in an electride, count as an atom's unless the density has a maximum there.", "The values leave out spin–orbit coupling."], "values": {"mean_charges_e": {"Hg": -0.1, "Cd": 0.33, "H": -0.01}, "charges_of_unlike_sites_e": {"Hg1": -0.24, "Hg2": -0.03}, "mean_basin_volumes_Å3": {"Hg": 35.7, "Cd": 25.9, "H": 10.0}}, "structure": {"cell": {"a": 3.325, "b": 4.687, "c": 22.199}, "sites": [["Hg", "2a", 0, 0, 0], ["Hg", "4j", 0.5, 0, 0.1261], ["Cd", "2c", 0.5, 0.5, 0], ["H", "8m", 0.3878, 0, 0.2807]], "relaxed_in": "r²SCAN+rVV10", "starting_structure": "a calculated one from the Alexandria database"}, "ground_state": {"method": "r²SCAN+rVV10", "program": "our DFT code", "energy_above_hull_meV_per_atom": 145, "magnetic_order": "none"}, "run_times": {"this_property": ["Our DFT code, r²SCAN+rVV10 single point with Bader charges (8 atoms, 640 k-points): 13 s on 16 vCPUs (Intel Xeon)."]}}